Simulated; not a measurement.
{"material": "amorphous Hf₀.₈Mg₀.₂O₁.₃₁N₀.₃₃ on GaN", "family": "amorphous insulators on GaN and silicon carbide", "design": {"channel": "GaN", "host": "Hf", "guest": "Mg", "share": 0.2, "nitrogen": 0.2}, "what": "one periodic stack of amorphous Hf₀.₈Mg₀.₂O₁.₃₁N₀.₃₃ and GaN(0001), with two interfaces", "formula": "Ga120Hf35Mg9H18N136O64", "method": "Quenched from the melt with the learned potential PET-MAD, and partly relaxed in r²SCAN with the channel's inner planes held. The barriers use this stack's line-up, HSE06 edges for the channel, and dielectric-dependent PBE0 edges for the vibrating glass. The channel is two mirrored halves, whose backs are capped with hydrogen and face each other across a gap.", "check_against_measurements": {"summary": "Barriers for holes were compared with 18 photoemission values from three groups, mostly of simple oxides on GaN. A change of insulator within one group's values was 0.63 eV off, against 1.03 eV for predicting no change, but among the metal oxides alone it was hardly better than predicting no change. Barriers for electrons failed the same check (1.6 eV off, no better than no change), and oxynitrides, the interface's own dipole and the other properties are unchecked.", "properties": {"barrier for holes": {"bar": "missed, with an error in a change of 0.63 eV, where 0.5 was allowed and predicting no change gives 1.03", "least_change_taken_as_resolved": "0.65 eV"}}, "failed": {"barrier for electrons": "an error in a change of 1.63 eV, against a bar of 0.50 and 1.60 for predicting no change"}}, "known_limit": "Against 12 measured cases on GaN and SiC, ten of this method's conduction edges were within about 0.8 eV, as often high as low. MgO's was about 3 eV too low, and that of an oxide of Al and Ti 1.5 eV too high. So a change in the barrier for electrons between insulators was no better than predicting none.", "caveats": ["By our own rule, a cell is partly crystallised if its cations' strongest Bragg peak is over half a perfect crystal's. Glassy ones have 0.15 to 0.4 of it, and some lie between.", "The hybrid's gaps of these glasses can miss those of real films by about 2 eV either way. Silica's is 9.9 eV against a measured 8.9 (Afanas'ev and Stesmans, 2000), and MgO's barriers on GaN are 2.3 eV for holes and 0.1 for electrons, against a measured 1.2 and 2.8 (Supardan and colleagues, 2019)."], "against_photoemission": "This very pair wasn't compared. In the check's HfO₂ on GaN, the barrier for holes is 0.31 eV above the median of 2 series of measurements (whose values span 1.3 eV). Nitrogen moves the valence edge, and this design may miss by another amount.", "quench_ps": 13.8, "partly_crystallised": false, "strongest_bragg_peak_of_the_cations": 0.353, "barriers_ev": {"electrons": 1.063, "holes": 0.604}, "r2scan_gap_at_one_k_point_ev": 1.809, "largest_force_left_ev_angstrom": 0.036, "structure_from_learned_potential": {"lattice_angstrom": [[9.567, 5.524, 0.0], [-9.567, 5.524, 0.0], [0.0, 0.0, 46.551]], "sites_fractional": [["Ga", 0.9996, 0.5034, 0.6019], ["Ga", 0.1663, 0.8362, 0.6026], ["Ga", 0.0026, 0.004, 0.6042], ["Ga", 0.1674, 0.3351, 0.6009], ["Ga", 0.3309, 0.6664, 0.6038], ["Ga", 0.3326, 0.1677, 0.6025], ["Ga", 0.4973, 0.5003, 0.6017], ["Ga", 0.6619, 0.835, 0.6006], ["Ga", 0.4975, 0.0007, 0.6026], ["Ga", 0.6671, 0.3323, 0.6014], ["Ga", 0.8315, 0.667, 0.6026], ["Ga", 0.8346, 0.1682, 0.6037], ["N", 0.1675, 0.6687, 0.589], ["N", 0.3335, 0.9999, 0.5882], ["N", 0.1657, 0.1688, 0.588], ["N", 0.3332, 0.5031, 0.5888], ["N", 0.4946, 0.8334, 0.5892], ["N", 0.5015, 0.3355, 0.5887], ["N", 0.6633, 0.6678, 0.5884], ["N", 0.832, 0.0021, 0.5892], ["N", 0.666, 0.165, 0.5894], ["N", 0.8324, 0.5007, 0.5886], ["N", 0.9992, 0.8343, 0.5892], ["N", 0.9987, 0.3345, 0.5891], ["Ga", 0.1672, 0.6673, 0.5471], ["Ga", 0.3333, 0.9998, 0.5468], ["Ga", 0.1663, 0.1662, 0.5467], ["Ga", 0.3335, 0.5008, 0.5467], ["Ga", 0.4987, 0.8332, 0.5469], ["Ga", 0.4999, 0.3333, 0.5468], ["Ga", 0.6664, 0.6666, 0.5467], ["Ga", 0.8341, 0.0009, 0.5472], ["Ga", 0.6667, 0.166, 0.547], ["Ga", 0.8335, 0.5005, 0.5467], ["Ga", 0.0003, 0.8338, 0.5473], ["Ga", 0.9995, 0.3332, 0.5469], ["N", 0.0, 0.5, 0.5332], ["N", 0.1667, 0.8333, 0.5332], ["N", 0.0, 0.0, 0.5332], ["N", 0.1667, 0.3333, 0.5332], ["N", 0.3333, 0.6667, 0.5332], ["N", 0.3333, 0.1667, 0.5332], ["N", 0.5, 0.5, 0.5332], ["N", 0.6667, 0.8333, 0.5332], ["N", 0.5, 0.0, 0.5332], ["N", 0.6667, 0.3333, 0.5332], ["N", 0.8333, 0.6667, 0.5332], ["N", 0.8333, 0.1667, 0.5332], ["Ga", 0.0, 0.5, 0.4911], ["Ga", 0.1667, 0.8333, 0.4911], ["Ga", 0.0, 0.0, 0.4911], ["Ga", 0.1667, 0.3333, 0.4911], ["Ga", 0.3333, 0.6667, 0.4911], ["Ga", 0.3333, 0.1667, 0.4911], ["Ga", 0.5, 0.5, 0.4911], ["Ga", 0.6667, 0.8333, 0.4911], ["Ga", 0.5, 0.0, 0.4911], ["Ga", 0.6667, 0.3333, 0.4911], ["Ga", 0.8333, 0.6667, 0.4911], ["Ga", 0.8333, 0.1667, 0.4911], ["N", 0.1667, 0.6667, 0.4774], ["N", 0.3333, 1.0, 0.4774], ["N", 0.1667, 0.1667, 0.4774], ["N", 0.3333, 0.5, 0.4774], ["N", 0.5, 0.8333, 0.4774], ["N", 0.5, 0.3333, 0.4774], ["N", 0.6667, 0.6667, 0.4774], ["N", 0.8333, 1.0, 0.4774], ["N", 0.6667, 0.1667, 0.4774], ["N", 0.8333, 0.5, 0.4774], ["N", 0.0, 0.8333, 0.4774], ["N", 1.0, 0.3333, 0.4774], ["Ga", 0.1667, 0.6667, 0.4353], ["Ga", 0.3333, 1.0, 0.4353], ["Ga", 0.1667, 0.1667, 0.4353], ["Ga", 0.3333, 0.5, 0.4353], ["Ga", 0.5, 0.8333, 0.4353], ["Ga", 0.5, 0.3333, 0.4353], ["Ga", 0.6667, 0.6667, 0.4353], ["Ga", 0.8333, 1.0, 0.4353], ["Ga", 0.6667, 0.1667, 0.4353], ["Ga", 0.8333, 0.5, 0.4353], ["Ga", 0.0, 0.8333, 0.4353], ["Ga", 1.0, 0.3333, 0.4353], ["N", 0.0, 0.5, 0.4216], ["N", 0.1667, 0.8333, 0.4216], ["N", 0.0, 0.0, 0.4216], ["N", 0.1667, 0.3333, 0.4216], ["N", 0.3333, 0.6667, 0.4216], ["N", 0.3333, 0.1667, 0.4216], ["N", 0.5, 0.5, 0.4216], ["N", 0.6667, 0.8333, 0.4216], ["N", 0.5, 0.0, 0.4216], ["N", 0.6667, 0.3333, 0.4216], ["N", 0.8333, 0.6667, 0.4216], ["N", 0.8333, 0.1667, 0.4216], ["Ga", 0.0, 0.5, 0.3796], ["Ga", 0.1667, 0.8333, 0.3796], ["Ga", 0.0, 0.0, 0.3796], ["Ga", 0.1667, 0.3333, 0.3796], ["Ga", 0.3333, 0.6667, 0.3796], ["Ga", 0.3333, 0.1667, 0.3796], ["Ga", 0.5, 0.5, 0.3796], ["Ga", 0.6667, 0.8333, 0.3796], ["Ga", 0.5, 0.0, 0.3796], ["Ga", 0.6667, 0.3333, 0.3796], ["Ga", 0.8333, 0.6667, 0.3796], ["Ga", 0.8333, 0.1667, 0.3796], ["N", 0.1667, 0.6667, 0.3658], ["N", 0.3333, 1.0, 0.3658], ["N", 0.1667, 0.1667, 0.3658], ["N", 0.3333, 0.5, 0.3658], ["N", 0.5, 0.8333, 0.3658], ["N", 0.5, 0.3333, 0.3658], ["N", 0.6667, 0.6667, 0.3658], ["N", 0.8333, 1.0, 0.3658], ["N", 0.6667, 0.1667, 0.3658], ["N", 0.8333, 0.5, 0.3658], ["N", 0.0, 0.8333, 0.3658], ["N", 1.0, 0.3333, 0.3658], ["H", 0.3333, 1.0, 0.3439], ["H", 0.1667, 0.1667, 0.3439], ["H", 0.3333, 0.5, 0.3439], ["H", 0.5, 0.8333, 0.3439], ["H", 0.6667, 0.6667, 0.3439], ["H", 0.6667, 0.1667, 0.3439], ["H", 0.8333, 0.5, 0.3439], ["H", 0.0, 0.8333, 0.3439], ["H", 1.0, 0.3333, 0.3439], ["Ga", 0.9984, 0.5039, 0.0013], ["Ga", 0.1695, 0.8366, 1.0], ["Ga", 0.9987, 0.0017, 0.0029], ["Ga", 0.1654, 0.3359, 0.0013], ["Ga", 0.3328, 0.6697, 0.9975], ["Ga", 0.3332, 0.1686, 0.9998], ["Ga", 0.4948, 0.5008, 0.9995], ["Ga", 0.6619, 0.8335, 0.0006], ["Ga", 0.4986, 0.0009, 0.9979], ["Ga", 0.6649, 0.3368, 0.9992], ["Ga", 0.8313, 0.6655, 0.0019], ["Ga", 0.8298, 0.1644, 0.0005], ["N", 0.1662, 0.6689, 0.0135], ["N", 0.3345, 0.0028, 0.0135], ["N", 0.1672, 0.1698, 0.0144], ["N", 0.3306, 0.5034, 0.0137], ["N", 0.4963, 0.8354, 0.0137], ["N", 0.4991, 0.3358, 0.0137], ["N", 0.6631, 0.6664, 0.0133], ["N", 0.8302, 0.999, 0.0147], ["N", 0.6634, 0.1682, 0.0123], ["N", 0.8304, 0.4978, 0.0147], ["N", 0.0011, 0.8345, 0.0142], ["N", 0.9972, 0.3346, 0.0137], ["Ga", 0.1675, 0.6673, 0.0555], ["Ga", 0.334, 0.0003, 0.0555], ["Ga", 0.1676, 0.1675, 0.0562], ["Ga", 0.3334, 0.5012, 0.0556], ["Ga", 0.4989, 0.8336, 0.0553], ["Ga", 0.5002, 0.3338, 0.0555], ["Ga", 0.6657, 0.6665, 0.0557], ["Ga", 0.8325, 0.9997, 0.0563], ["Ga", 0.6656, 0.1667, 0.0551], ["Ga", 0.8327, 0.499, 0.0563], ["Ga", 0.0009, 0.8333, 0.0561], ["Ga", 0.9997, 0.3334, 0.0558], ["N", 0.0, 0.5, 0.0695], ["N", 0.1667, 0.8333, 0.0695], ["N", 0.0, 0.0, 0.0695], ["N", 0.1667, 0.3333, 0.0695], ["N", 0.3333, 0.6667, 0.0695], ["N", 0.3333, 0.1667, 0.0695], ["N", 0.5, 0.5, 0.0695], ["N", 0.6667, 0.8333, 0.0695], ["N", 0.5, 0.0, 0.0695], ["N", 0.6667, 0.3333, 0.0695], ["N", 0.8333, 0.6667, 0.0695], ["N", 0.8333, 0.1667, 0.0695], ["Ga", 0.0, 0.5, 0.1116], ["Ga", 0.1667, 0.8333, 0.1116], ["Ga", 0.0, 0.0, 0.1116], ["Ga", 0.1667, 0.3333, 0.1116], ["Ga", 0.3333, 0.6667, 0.1116], ["Ga", 0.3333, 0.1667, 0.1116], ["Ga", 0.5, 0.5, 0.1116], ["Ga", 0.6667, 0.8333, 0.1116], ["Ga", 0.5, 0.0, 0.1116], ["Ga", 0.6667, 0.3333, 0.1116], ["Ga", 0.8333, 0.6667, 0.1116], ["Ga", 0.8333, 0.1667, 0.1116], ["N", 0.1667, 0.6667, 0.1253], ["N", 0.3333, 1.0, 0.1253], ["N", 0.1667, 0.1667, 0.1253], ["N", 0.3333, 0.5, 0.1253], ["N", 0.5, 0.8333, 0.1253], ["N", 0.5, 0.3333, 0.1253], ["N", 0.6667, 0.6667, 0.1253], ["N", 0.8333, 1.0, 0.1253], ["N", 0.6667, 0.1667, 0.1253], ["N", 0.8333, 0.5, 0.1253], ["N", 0.0, 0.8333, 0.1253], ["N", 1.0, 0.3333, 0.1253], ["Ga", 0.1667, 0.6667, 0.1674], ["Ga", 0.3333, 1.0, 0.1674], ["Ga", 0.1667, 0.1667, 0.1674], ["Ga", 0.3333, 0.5, 0.1674], ["Ga", 0.5, 0.8333, 0.1674], ["Ga", 0.5, 0.3333, 0.1674], ["Ga", 0.6667, 0.6667, 0.1674], ["Ga", 0.8333, 1.0, 0.1674], ["Ga", 0.6667, 0.1667, 0.1674], ["Ga", 0.8333, 0.5, 0.1674], ["Ga", 0.0, 0.8333, 0.1674], ["Ga", 1.0, 0.3333, 0.1674], ["N", 0.0, 0.5, 0.1811], ["N", 0.1667, 0.8333, 0.1811], ["N", 0.0, 0.0, 0.1811], ["N", 0.1667, 0.3333, 0.1811], ["N", 0.3333, 0.6667, 0.1811], ["N", 0.3333, 0.1667, 0.1811], ["N", 0.5, 0.5, 0.1811], ["N", 0.6667, 0.8333, 0.1811], ["N", 0.5, 0.0, 0.1811], ["N", 0.6667, 0.3333, 0.1811], ["N", 0.8333, 0.6667, 0.1811], ["N", 0.8333, 0.1667, 0.1811], ["Ga", 0.0, 0.5, 0.2232], ["Ga", 0.1667, 0.8333, 0.2232], ["Ga", 0.0, 0.0, 0.2232], ["Ga", 0.1667, 0.3333, 0.2232], ["Ga", 0.3333, 0.6667, 0.2232], ["Ga", 0.3333, 0.1667, 0.2232], ["Ga", 0.5, 0.5, 0.2232], ["Ga", 0.6667, 0.8333, 0.2232], ["Ga", 0.5, 0.0, 0.2232], ["Ga", 0.6667, 0.3333, 0.2232], ["Ga", 0.8333, 0.6667, 0.2232], ["Ga", 0.8333, 0.1667, 0.2232], ["N", 0.1667, 0.6667, 0.2369], ["N", 0.3333, 1.0, 0.2369], ["N", 0.1667, 0.1667, 0.2369], ["N", 0.3333, 0.5, 0.2369], ["N", 0.5, 0.8333, 0.2369], ["N", 0.5, 0.3333, 0.2369], ["N", 0.6667, 0.6667, 0.2369], ["N", 0.8333, 1.0, 0.2369], ["N", 0.6667, 0.1667, 0.2369], ["N", 0.8333, 0.5, 0.2369], ["N", 0.0, 0.8333, 0.2369], ["N", 1.0, 0.3333, 0.2369], ["H", 0.3333, 1.0, 0.2588], ["H", 0.1667, 0.1667, 0.2588], ["H", 0.3333, 0.5, 0.2588], ["H", 0.5, 0.8333, 0.2588], ["H", 0.6667, 0.6667, 0.2588], ["H", 0.6667, 0.1667, 0.2588], ["H", 0.8333, 0.5, 0.2588], ["H", 0.0, 0.8333, 0.2588], ["H", 1.0, 0.3333, 0.2588], ["O", 0.0208, 0.0301, 0.7383], ["O", 0.3412, 0.7237, 0.7497], ["O", 0.2272, 0.3843, 0.7527], ["Hf", 0.1447, 0.028, 0.8262], ["O", 0.2393, 0.9492, 0.7956], ["Hf", 0.9986, 0.418, 0.8767], ["O", 0.1519, 0.3264, 0.9604], ["O", 0.4841, 0.4838, 0.6429], ["O", 0.1787, 0.8456, 0.9593], ["O", 0.4842, 0.66, 0.9116], ["Hf", 0.6936, 0.0899, 0.733], ["N", 0.1391, 0.4873, 0.9112], ["N", 0.3338, 0.1692, 0.959], ["O", 0.78, 0.9972, 0.8368], ["O", 0.3958, 0.5625, 0.802], ["Hf", 0.1904, 0.5237, 0.7347], ["O", 0.5253, 0.5647, 0.7547], ["O", 0.1737, 0.344, 0.6414], ["O", 0.7554, 0.6196, 0.8158], ["N", 0.648, 0.9972, 0.6944], ["O", 0.8001, 0.3261, 0.8139], ["O", 0.9645, 0.565, 0.8623], ["N", 0.6676, 0.4869, 0.7042], ["Hf", 0.3749, 0.5857, 0.8439], ["O", 0.9982, 0.5033, 0.9603], ["O", 0.8597, 0.8269, 0.9184], ["O", 0.8386, 0.1982, 0.6441], ["Mg", 0.3259, 0.5039, 0.9341], ["Hf", 0.3283, 0.0093, 0.6655], ["Mg", 0.0159, 0.8346, 0.8868], ["Hf", 0.6783, 0.7319, 0.8964], ["Mg", 0.1702, 0.172, 0.657], ["N", 0.3203, 0.1449, 0.6412], ["Hf", 0.7468, 0.4555, 0.7975], ["O", 0.7231, 0.4102, 0.7552], ["Hf", 0.8258, 0.5241, 0.932], ["O", 0.5044, 0.0002, 0.6446], ["O", 0.443, 0.1875, 0.9051], ["Hf", 0.6832, 0.6681, 0.7235], ["Mg", 0.829, 0.9823, 0.941], ["O", 0.3359, 0.6597, 0.6449], ["O", 0.6648, 0.3652, 0.9587], ["O", 0.3352, 0.8436, 0.9117], ["O", 0.1354, 0.811, 0.7448], ["Mg", 0.2113, 0.1695, 0.7244], ["Hf", 0.3418, 0.0156, 0.9325], ["Hf", 0.5102, 0.8359, 0.9331], ["Hf", 0.556, 0.2809, 0.7245], ["Hf", 0.867, 0.4862, 0.7219], ["O", 0.6619, 0.5203, 0.9119], ["Hf", 0.176, 0.6681, 0.9325], ["O", 0.2244, 0.9976, 0.7042], ["O", 0.5016, 0.6522, 0.6921], ["O", 0.3363, 0.7608, 0.838], ["Hf", 0.3171, 0.2321, 0.8746], ["O", 0.1127, 0.1179, 0.8615], ["N", 0.5103, 0.0727, 0.7482], ["Hf", 0.8609, 0.9389, 0.7641], ["O", 0.0186, 0.5124, 0.6415], ["O", 0.8014, 0.0979, 0.7721], ["O", 0.6641, 0.8437, 0.7414], ["Hf", 0.7611, 0.7936, 0.8276], ["O", 0.8354, 0.8153, 0.6983], ["O", 0.6556, 0.8508, 0.9615], ["Hf", 0.5047, 0.8231, 0.6723], ["N", 0.334, 0.677, 0.9573], ["O", 0.0112, 0.4896, 0.7473], ["O", 0.5371, 0.3379, 0.7995], ["Hf", 0.7449, 0.1277, 0.8133], ["Hf", 0.3687, 0.3748, 0.7783], ["Hf", 0.4223, 0.1317, 0.7865], ["O", 0.6596, 0.8314, 0.7957], ["O", 0.3506, 0.1144, 0.8454], ["Hf", 0.8238, 0.8422, 0.6574], ["O", 0.1592, 0.0035, 0.9135], ["Mg", 0.0179, 0.8504, 0.7155], ["O", 0.586, 0.6975, 0.8545], ["O", 0.8835, 0.2252, 0.8617], ["O", 0.673, 0.3302, 0.6424], ["Hf", 0.4985, 0.3517, 0.9359], ["O", 0.3106, 0.3243, 0.9139], ["N", 0.9596, 0.9178, 0.8012], ["O", 0.3679, 0.4099, 0.8564], ["O", 0.8402, 0.1596, 0.9613], ["O", 0.9876, 0.1591, 0.9149], ["N", 0.3909, 0.2417, 0.7499], ["Mg", 0.9979, 0.8317, 0.9453], ["O", 0.1296, 0.8506, 0.8492], ["Hf", 0.8706, 0.0487, 0.8775], ["N", 0.9921, 0.0078, 0.6443], ["Hf", 0.3253, 0.9001, 0.7291], ["O", 0.0067, 0.6884, 0.9157], ["Hf", 0.328, 0.4777, 0.6714], ["O", 0.2558, 0.2003, 0.8008], ["N", 0.1635, 0.4966, 0.6916], ["Hf", 0.5031, 0.7178, 0.7705], ["Mg", 0.0156, 0.3509, 0.6587], ["O", 0.857, 0.37, 0.9123], ["N", 0.6954, 0.9315, 0.9026], ["O", 0.6505, 0.8387, 0.6413], ["O", 0.8547, 0.6587, 0.9636], ["Hf", 0.1179, 0.6683, 0.8356], ["Hf", 0.676, 0.1663, 0.6692], ["O", 0.0001, 0.6232, 0.7999], ["Hf", 0.157, 0.1597, 0.9385], ["N", 0.3317, 0.8228, 0.6911], ["Hf", 0.0208, 0.7876, 0.7789], ["O", 0.2688, 0.2983, 0.6912], ["O", 0.4654, 0.4803, 0.9602], ["O", 0.0023, 0.0028, 0.9628], ["O", 0.4887, 0.9961, 0.957], ["N", 0.7682, 0.2775, 0.7094], ["O", 0.8646, 0.8515, 0.8655], ["O", 0.5012, 0.1694, 0.6884], ["N", 0.8524, 0.7351, 0.7518], ["O", 0.9981, 0.6515, 0.6966], ["Hf", 0.6515, 0.4826, 0.6598], ["O", 0.1581, 0.5045, 0.8463], ["Hf", 0.1466, 0.6617, 0.6694], ["Hf", 0.9795, 0.3274, 0.9389], ["Mg", 0.3844, 0.9559, 0.8411], ["O", 0.1853, 0.8276, 0.6427], ["O", 0.5412, 0.0636, 0.8123], ["N", 0.802, 0.6582, 0.6427]]}, "structure_after_r2scan": {"lattice_angstrom": [[9.567, 5.524, 0.0], [-9.567, 5.524, 0.0], [0.0, 0.0, 46.551]], "sites_fractional": [["Ga", 0.0013, 0.5018, 0.6023], ["Ga", 0.1679, 0.834, 0.6029], ["Ga", 0.0037, 0.0024, 0.6043], ["Ga", 0.1687, 0.3335, 0.6012], ["Ga", 0.3322, 0.6646, 0.604], ["Ga", 0.3341, 0.1659, 0.6027], ["Ga", 0.4992, 0.4988, 0.6019], ["Ga", 0.6635, 0.8333, 0.6008], ["Ga", 0.4991, 0.9989, 0.6029], ["Ga", 0.6691, 0.3313, 0.6017], ["Ga", 0.8331, 0.6661, 0.6031], ["Ga", 0.8361, 0.167, 0.6037], ["N", 0.1689, 0.6671, 0.5891], ["N", 0.3349, 0.998, 0.5884], ["N", 0.1672, 0.1675, 0.5882], ["N", 0.3347, 0.5015, 0.5889], ["N", 0.496, 0.8318, 0.5892], ["N", 0.5033, 0.3342, 0.5888], ["N", 0.6647, 0.6664, 0.5884], ["N", 0.8332, 0.0007, 0.5892], ["N", 0.6675, 0.1639, 0.5895], ["N", 0.8344, 0.4999, 0.5888], ["N", 0.0011, 0.833, 0.5894], ["N", 0.0005, 0.3335, 0.5891], ["Ga", 0.1674, 0.6672, 0.5472], ["Ga", 0.3334, 0.9995, 0.547], ["Ga", 0.1664, 0.1662, 0.5469], ["Ga", 0.3337, 0.5006, 0.5469], ["Ga", 0.4988, 0.8331, 0.547], ["Ga", 0.5001, 0.3332, 0.547], ["Ga", 0.6666, 0.6664, 0.5468], ["Ga", 0.8342, 0.0008, 0.5473], ["Ga", 0.6668, 0.1659, 0.5472], ["Ga", 0.8337, 0.5005, 0.547], ["Ga", 0.0004, 0.8336, 0.5475], ["Ga", 0.9998, 0.3331, 0.5471], ["N", 0.0, 0.5, 0.5332], ["N", 0.1667, 0.8333, 0.5332], ["N", 0.0, 0.0, 0.5332], ["N", 0.1667, 0.3333, 0.5332], ["N", 0.3333, 0.6667, 0.5332], ["N", 0.3333, 0.1667, 0.5332], ["N", 0.5, 0.5, 0.5332], ["N", 0.6667, 0.8333, 0.5332], ["N", 0.5, 0.0, 0.5332], ["N", 0.6667, 0.3333, 0.5332], ["N", 0.8333, 0.6667, 0.5332], ["N", 0.8333, 0.1667, 0.5332], ["Ga", 0.0, 0.5, 0.4911], ["Ga", 0.1667, 0.8333, 0.4911], ["Ga", 0.0, 0.0, 0.4911], ["Ga", 0.1667, 0.3333, 0.4911], ["Ga", 0.3333, 0.6667, 0.4911], ["Ga", 0.3333, 0.1667, 0.4911], ["Ga", 0.5, 0.5, 0.4911], ["Ga", 0.6667, 0.8333, 0.4911], ["Ga", 0.5, 0.0, 0.4911], ["Ga", 0.6667, 0.3333, 0.4911], ["Ga", 0.8333, 0.6667, 0.4911], ["Ga", 0.8333, 0.1667, 0.4911], ["N", 0.1667, 0.6667, 0.4774], ["N", 0.3333, 1.0, 0.4774], ["N", 0.1667, 0.1667, 0.4774], ["N", 0.3333, 0.5, 0.4774], ["N", 0.5, 0.8333, 0.4774], ["N", 0.5, 0.3333, 0.4774], ["N", 0.6667, 0.6667, 0.4774], ["N", 0.8333, 1.0, 0.4774], ["N", 0.6667, 0.1667, 0.4774], ["N", 0.8333, 0.5, 0.4774], ["N", 0.0, 0.8333, 0.4774], ["N", 1.0, 0.3333, 0.4774], ["Ga", 0.1667, 0.6667, 0.4353], ["Ga", 0.3333, 1.0, 0.4353], ["Ga", 0.1667, 0.1667, 0.4353], ["Ga", 0.3333, 0.5, 0.4353], ["Ga", 0.5, 0.8333, 0.4353], ["Ga", 0.5, 0.3333, 0.4353], ["Ga", 0.6667, 0.6667, 0.4353], ["Ga", 0.8333, 1.0, 0.4353], ["Ga", 0.6667, 0.1667, 0.4353], ["Ga", 0.8333, 0.5, 0.4353], ["Ga", 0.0, 0.8333, 0.4353], ["Ga", 1.0, 0.3333, 0.4353], ["N", 0.0, 0.5, 0.4216], ["N", 0.1667, 0.8333, 0.4216], ["N", 0.0, 0.0, 0.4216], ["N", 0.1667, 0.3333, 0.4216], ["N", 0.3333, 0.6667, 0.4216], ["N", 0.3333, 0.1667, 0.4216], ["N", 0.5, 0.5, 0.4216], ["N", 0.6667, 0.8333, 0.4216], ["N", 0.5, 0.0, 0.4216], ["N", 0.6667, 0.3333, 0.4216], ["N", 0.8333, 0.6667, 0.4216], ["N", 0.8333, 0.1667, 0.4216], ["Ga", 0.0, 0.5, 0.3796], ["Ga", 0.1667, 0.8333, 0.3796], ["Ga", 0.0, 0.0, 0.3796], ["Ga", 0.1667, 0.3333, 0.3796], ["Ga", 0.3333, 0.6667, 0.3796], ["Ga", 0.3333, 0.1667, 0.3796], ["Ga", 0.5, 0.5, 0.3796], ["Ga", 0.6667, 0.8333, 0.3796], ["Ga", 0.5, 0.0, 0.3796], ["Ga", 0.6667, 0.3333, 0.3796], ["Ga", 0.8333, 0.6667, 0.3796], ["Ga", 0.8333, 0.1667, 0.3796], ["N", 0.1667, 0.6667, 0.3658], ["N", 0.3333, 1.0, 0.3658], ["N", 0.1667, 0.1667, 0.3658], ["N", 0.3333, 0.5, 0.3658], ["N", 0.5, 0.8333, 0.3658], ["N", 0.5, 0.3333, 0.3658], ["N", 0.6667, 0.6667, 0.3658], ["N", 0.8333, 1.0, 0.3658], ["N", 0.6667, 0.1667, 0.3658], ["N", 0.8333, 0.5, 0.3658], ["N", 0.0, 0.8333, 0.3658], ["N", 1.0, 0.3333, 0.3658], ["H", 0.3333, 1.0, 0.3439], ["H", 0.1667, 0.1667, 0.3439], ["H", 0.3333, 0.5, 0.3439], ["H", 0.5, 0.8333, 0.3439], ["H", 0.6667, 0.6667, 0.3439], ["H", 0.6667, 0.1667, 0.3439], ["H", 0.8333, 0.5, 0.3439], ["H", 0.0, 0.8333, 0.3439], ["H", 1.0, 0.3333, 0.3439], ["Ga", 0.9996, 0.5027, 0.0012], ["Ga", 0.1706, 0.8355, 0.9999], ["Ga", 0.0002, 0.0012, 0.0029], ["Ga", 0.1669, 0.3349, 0.0011], ["Ga", 0.3343, 0.6688, 0.9976], ["Ga", 0.3346, 0.1675, 0.9996], ["Ga", 0.4959, 0.4994, 0.9996], ["Ga", 0.6632, 0.8331, 0.0008], ["Ga", 0.4999, 0.9996, 0.9981], ["Ga", 0.6663, 0.3359, 0.9993], ["Ga", 0.8328, 0.6645, 0.0018], ["Ga", 0.8312, 0.1637, 0.0006], ["N", 0.1671, 0.6679, 0.0135], ["N", 0.3358, 0.0016, 0.0135], ["N", 0.1686, 0.1692, 0.0143], ["N", 0.3318, 0.5021, 0.0137], ["N", 0.4978, 0.8349, 0.0138], ["N", 0.5006, 0.3348, 0.0137], ["N", 0.6647, 0.6657, 0.0132], ["N", 0.8318, 0.9985, 0.0147], ["N", 0.6649, 0.1676, 0.0124], ["N", 0.8319, 0.497, 0.0147], ["N", 0.0022, 0.8338, 0.0141], ["N", 0.9989, 0.334, 0.0137], ["Ga", 0.1675, 0.6672, 0.0554], ["Ga", 0.3341, 0.0003, 0.0554], ["Ga", 0.1678, 0.1676, 0.0561], ["Ga", 0.3334, 0.501, 0.0555], ["Ga", 0.4989, 0.8336, 0.0554], ["Ga", 0.5002, 0.3336, 0.0554], ["Ga", 0.6659, 0.6664, 0.0555], ["Ga", 0.8327, 0.9996, 0.0563], ["Ga", 0.6656, 0.1665, 0.055], ["Ga", 0.8328, 0.4989, 0.0562], ["Ga", 0.0009, 0.8332, 0.056], ["Ga", 1.0, 0.3335, 0.0558], ["N", 0.0, 0.5, 0.0695], ["N", 0.1667, 0.8333, 0.0695], ["N", 0.0, 0.0, 0.0695], ["N", 0.1667, 0.3333, 0.0695], ["N", 0.3333, 0.6667, 0.0695], ["N", 0.3333, 0.1667, 0.0695], ["N", 0.5, 0.5, 0.0695], ["N", 0.6667, 0.8333, 0.0695], ["N", 0.5, 0.0, 0.0695], ["N", 0.6667, 0.3333, 0.0695], ["N", 0.8333, 0.6667, 0.0695], ["N", 0.8333, 0.1667, 0.0695], ["Ga", 0.0, 0.5, 0.1116], ["Ga", 0.1667, 0.8333, 0.1116], ["Ga", 0.0, 0.0, 0.1116], ["Ga", 0.1667, 0.3333, 0.1116], ["Ga", 0.3333, 0.6667, 0.1116], ["Ga", 0.3333, 0.1667, 0.1116], ["Ga", 0.5, 0.5, 0.1116], ["Ga", 0.6667, 0.8333, 0.1116], ["Ga", 0.5, 0.0, 0.1116], ["Ga", 0.6667, 0.3333, 0.1116], ["Ga", 0.8333, 0.6667, 0.1116], ["Ga", 0.8333, 0.1667, 0.1116], ["N", 0.1667, 0.6667, 0.1253], ["N", 0.3333, 1.0, 0.1253], ["N", 0.1667, 0.1667, 0.1253], ["N", 0.3333, 0.5, 0.1253], ["N", 0.5, 0.8333, 0.1253], ["N", 0.5, 0.3333, 0.1253], ["N", 0.6667, 0.6667, 0.1253], ["N", 0.8333, 1.0, 0.1253], ["N", 0.6667, 0.1667, 0.1253], ["N", 0.8333, 0.5, 0.1253], ["N", 0.0, 0.8333, 0.1253], ["N", 1.0, 0.3333, 0.1253], ["Ga", 0.1667, 0.6667, 0.1674], ["Ga", 0.3333, 1.0, 0.1674], ["Ga", 0.1667, 0.1667, 0.1674], ["Ga", 0.3333, 0.5, 0.1674], ["Ga", 0.5, 0.8333, 0.1674], ["Ga", 0.5, 0.3333, 0.1674], ["Ga", 0.6667, 0.6667, 0.1674], ["Ga", 0.8333, 1.0, 0.1674], ["Ga", 0.6667, 0.1667, 0.1674], ["Ga", 0.8333, 0.5, 0.1674], ["Ga", 0.0, 0.8333, 0.1674], ["Ga", 1.0, 0.3333, 0.1674], ["N", 0.0, 0.5, 0.1811], ["N", 0.1667, 0.8333, 0.1811], ["N", 0.0, 0.0, 0.1811], ["N", 0.1667, 0.3333, 0.1811], ["N", 0.3333, 0.6667, 0.1811], ["N", 0.3333, 0.1667, 0.1811], ["N", 0.5, 0.5, 0.1811], ["N", 0.6667, 0.8333, 0.1811], ["N", 0.5, 0.0, 0.1811], ["N", 0.6667, 0.3333, 0.1811], ["N", 0.8333, 0.6667, 0.1811], ["N", 0.8333, 0.1667, 0.1811], ["Ga", 0.0, 0.5, 0.2232], ["Ga", 0.1667, 0.8333, 0.2232], ["Ga", 0.0, 0.0, 0.2232], ["Ga", 0.1667, 0.3333, 0.2232], ["Ga", 0.3333, 0.6667, 0.2232], ["Ga", 0.3333, 0.1667, 0.2232], ["Ga", 0.5, 0.5, 0.2232], ["Ga", 0.6667, 0.8333, 0.2232], ["Ga", 0.5, 0.0, 0.2232], ["Ga", 0.6667, 0.3333, 0.2232], ["Ga", 0.8333, 0.6667, 0.2232], ["Ga", 0.8333, 0.1667, 0.2232], ["N", 0.1667, 0.6667, 0.2369], ["N", 0.3333, 1.0, 0.2369], ["N", 0.1667, 0.1667, 0.2369], ["N", 0.3333, 0.5, 0.2369], ["N", 0.5, 0.8333, 0.2369], ["N", 0.5, 0.3333, 0.2369], ["N", 0.6667, 0.6667, 0.2369], ["N", 0.8333, 1.0, 0.2369], ["N", 0.6667, 0.1667, 0.2369], ["N", 0.8333, 0.5, 0.2369], ["N", 0.0, 0.8333, 0.2369], ["N", 1.0, 0.3333, 0.2369], ["H", 0.3333, 1.0, 0.2588], ["H", 0.1667, 0.1667, 0.2588], ["H", 0.3333, 0.5, 0.2588], ["H", 0.5, 0.8333, 0.2588], ["H", 0.6667, 0.6667, 0.2588], ["H", 0.6667, 0.1667, 0.2588], ["H", 0.8333, 0.5, 0.2588], ["H", 0.0, 0.8333, 0.2588], ["H", 1.0, 0.3333, 0.2588], ["O", 0.0273, 0.0307, 0.7393], ["O", 0.3455, 0.7191, 0.7492], ["O", 0.2339, 0.3745, 0.7522], ["Hf", 0.1536, 0.0273, 0.8261], ["O", 0.2508, 0.9483, 0.7965], ["Hf", 0.0008, 0.4127, 0.8761], ["O", 0.1537, 0.3236, 0.9603], ["O", 0.4871, 0.4809, 0.6429], ["O", 0.1801, 0.8429, 0.9595], ["O", 0.4883, 0.6573, 0.9124], ["Hf", 0.6983, 0.0791, 0.7336], ["N", 0.1405, 0.484, 0.9111], ["N", 0.3354, 0.1671, 0.9589], ["O", 0.7831, 0.9885, 0.837], ["O", 0.4008, 0.5618, 0.8015], ["Hf", 0.1977, 0.5176, 0.7351], ["O", 0.5305, 0.5657, 0.7541], ["O", 0.1758, 0.3408, 0.6415], ["O", 0.774, 0.622, 0.8157], ["N", 0.6511, 0.9922, 0.694], ["O", 0.8114, 0.3281, 0.8139], ["O", 0.9712, 0.5621, 0.8624], ["N", 0.6768, 0.4854, 0.7045], ["Hf", 0.3812, 0.5844, 0.8435], ["O", 0.9981, 0.4994, 0.9602], ["O", 0.8592, 0.8266, 0.9194], ["O", 0.8412, 0.1962, 0.6439], ["Mg", 0.327, 0.5007, 0.9344], ["Hf", 0.3326, 0.0094, 0.6657], ["Mg", 0.0249, 0.8345, 0.8866], ["Hf", 0.6805, 0.7251, 0.897], ["Mg", 0.1739, 0.1701, 0.6578], ["N", 0.3243, 0.1447, 0.6415], ["Hf", 0.7573, 0.4546, 0.7973], ["O", 0.7333, 0.408, 0.7551], ["Hf", 0.83, 0.5208, 0.9321], ["O", 0.5069, 0.9975, 0.6446], ["O", 0.4478, 0.1851, 0.9055], ["Hf", 0.6928, 0.6664, 0.724], ["Mg", 0.8305, 0.9805, 0.9411], ["O", 0.3375, 0.6561, 0.6448], ["O", 0.6669, 0.3629, 0.9588], ["O", 0.338, 0.8404, 0.9119], ["O", 0.141, 0.8121, 0.7455], ["Mg", 0.2181, 0.1795, 0.7267], ["Hf", 0.345, 0.0132, 0.9327], ["Hf", 0.5137, 0.8347, 0.9329], ["Hf", 0.5645, 0.2778, 0.725], ["Hf", 0.8763, 0.4788, 0.7219], ["O", 0.666, 0.5189, 0.9119], ["Hf", 0.1785, 0.6656, 0.9324], ["O", 0.231, 0.9969, 0.7044], ["O", 0.5049, 0.6492, 0.6918], ["O", 0.3442, 0.7581, 0.838], ["Hf", 0.3263, 0.2318, 0.8741], ["O", 0.1232, 0.1159, 0.8616], ["N", 0.5184, 0.0702, 0.7484], ["Hf", 0.8676, 0.9386, 0.7654], ["O", 0.0217, 0.5098, 0.6416], ["O", 0.807, 0.095, 0.7736], ["O", 0.6717, 0.8486, 0.7415], ["Hf", 0.7685, 0.7891, 0.8283], ["O", 0.8423, 0.8168, 0.699], ["O", 0.657, 0.8512, 0.9618], ["Hf", 0.5064, 0.8198, 0.6723], ["N", 0.3339, 0.6729, 0.9574], ["O", 0.0198, 0.4846, 0.7477], ["O", 0.5474, 0.3408, 0.7997], ["Hf", 0.7563, 0.1298, 0.8151], ["Hf", 0.3794, 0.375, 0.7789], ["Hf", 0.4319, 0.1319, 0.7874], ["O", 0.67, 0.8207, 0.7954], ["O", 0.3616, 0.1161, 0.8449], ["Hf", 0.8262, 0.843, 0.6583], ["O", 0.1608, 0.9989, 0.914], ["Mg", 0.0254, 0.8554, 0.7169], ["O", 0.5918, 0.6895, 0.8547], ["O", 0.8824, 0.2181, 0.8601], ["O", 0.6779, 0.3306, 0.6425], ["Hf", 0.5011, 0.3501, 0.9359], ["O", 0.3143, 0.322, 0.9136], ["N", 0.9682, 0.9167, 0.8019], ["O", 0.3727, 0.4068, 0.8553], ["O", 0.8433, 0.1581, 0.9615], ["O", 0.989, 0.1578, 0.9145], ["N", 0.4017, 0.2402, 0.7506], ["Mg", 0.0001, 0.8305, 0.945], ["O", 0.1403, 0.8495, 0.8496], ["Hf", 0.87, 0.0417, 0.8777], ["N", 0.9948, 0.0051, 0.6444], ["Hf", 0.3296, 0.8985, 0.7292], ["O", 0.0083, 0.6869, 0.9157], ["Hf", 0.3318, 0.4761, 0.6715], ["O", 0.2647, 0.1991, 0.8008], ["N", 0.1662, 0.4935, 0.692], ["Hf", 0.5102, 0.7183, 0.7702], ["Mg", 0.0179, 0.3486, 0.6595], ["O", 0.8589, 0.3656, 0.9118], ["N", 0.6948, 0.9277, 0.9025], ["O", 0.6533, 0.8365, 0.6411], ["O", 0.8581, 0.6565, 0.9635], ["Hf", 0.1256, 0.6653, 0.836], ["Hf", 0.6798, 0.1628, 0.6697], ["O", 0.0121, 0.621, 0.8], ["Hf", 0.159, 0.1578, 0.9379], ["N", 0.3338, 0.8191, 0.6912], ["Hf", 0.0253, 0.7837, 0.7797], ["O", 0.2737, 0.2983, 0.6916], ["O", 0.4668, 0.4764, 0.9605], ["O", 0.0056, 0.0031, 0.9629], ["O", 0.4902, 0.9941, 0.9574], ["N", 0.7744, 0.2695, 0.7094], ["O", 0.87, 0.8488, 0.8665], ["O", 0.5075, 0.1689, 0.6884], ["N", 0.8573, 0.734, 0.7527], ["O", 0.0029, 0.6485, 0.6972], ["Hf", 0.6549, 0.4807, 0.6602], ["O", 0.1638, 0.5004, 0.8466], ["Hf", 0.1491, 0.6602, 0.6698], ["Hf", 0.9809, 0.3241, 0.9386], ["Mg", 0.3888, 0.9531, 0.8401], ["O", 0.1887, 0.8263, 0.6427], ["O", 0.5527, 0.0645, 0.8128], ["N", 0.8026, 0.6582, 0.6431]]}, "definitions": "The barrier for holes is the channel's valence edge less the insulator's, and that for electrons is the insulator's conduction edge less the channel's. By our own rule, the glass's valence edge passes over one filled level for every 20 anions, which in oxides usually puts it 0.2 to 0.7 eV under the highest, and with nitrogen can put it further. Its conduction edge passes over up to as many empty levels that are spread over fewer than ten atoms.", "run_times": ["r²SCAN and HSE06 on the channel's crystal (4 atoms): 11 s on 16 vCPUs (Intel Xeon).", "melt, quench and vibrations of the glass with PET-MAD, 6 runs (105 atoms): 2,338 to 2,415 s each on 4 vCPUs (AMD EPYC).", "r²SCAN relaxation of the glass in the DFT code, 6 runs (105 atoms): 287 to 803 s each on 16 vCPUs (Intel Xeon).", "levels of the glass in the DFT code, once with HSE06 and twice with dielectric-dependent PBE0, 6 runs (105 atoms): 894 to 1,557 s each on 16 vCPUs (Intel Xeon).", "melt and quench of the insulator on the channel with PET-MAD, 10 runs (292 atoms): 609 to 1,694 s each on 16 vCPUs (AMD EPYC, Intel Xeon).", "r²SCAN relaxation of the stack in the DFT code, 10 runs (382 atoms): 491 to 1,454 s each on 16 vCPUs (Intel Xeon)."]}